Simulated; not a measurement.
{"formula": "Mg2Ni2AuZn5", "space_group": "P4/mbm", "property": "Mössbauer parameters", "of": {"nucleus": "197Au"}, "method": {"name": "r²SCAN", "program": "dft", "known_error": "Those of linear gold(I) were 11 to 38% too small, and those of square-planar gold(III) up to 1.9 mm/s off, most of all where the measured one is near zero."}, "notes": ["Spin–orbit coupling is left out, which can move the gradients at and beside Au. In our tests it moved some heavy elements' by next to nothing, and Bi's in Bi₂Se₃ by over half."], "structure": {"cell": {"a": 8.732, "c": 3.848}, "sites": [["Mg", "4g", 0.1752, 0.6752, 0], ["Ni", "4g", 0.3833, 0.8833, 0], ["Au", "2a", 0, 0, 0], ["Zn", "2c", 0, 0.5, 0.5], ["Zn", "8j", 0.073, 0.2076, 0.5]], "relaxed_in": "r²SCAN", "starting_structure": "a calculated one from the Alexandria database"}, "values": {"sites": {"Au": {"isomer_shift_mm_per_s": null, "quadrupole_splitting_mm_per_s": -0.36, "Vzz_1e21_V_per_m2": -3.4, "asymmetry": 0, "Vzz_axis": "along c"}}}, "ground_state": {"method": "r²SCAN", "program": "dft", "energy_above_hull_meV_per_atom": 97, "magnetic_order": "none"}, "notes_on_the_results": {"notes": ["The parameters are for atoms at rest. Velocities are for the γ ray of 77.3 keV. The splitting has the sign of eQVzz, for the ground level's tabulated quadrupole moment Q of +547 mb (Stone, IAEA, INDC(NDS)-0833, 2021).", "At Au the isomer shift comes out as +2.39 mm/s.", "At Au, a coarser mesh of k-points changes the quadrupole splitting by 0.04 mm/s.", "By Löwdin's projections in the DFT code, Au's d orbitals hold 9.76 electrons, and dxy + dx²−y² − (dxz + dyz)/2 − dz² is +0.03, with z along the axis of Vzz. These counts move charge from anions to cations, so they compare only between sites with like neighbours, and to about 0.03 electron. A positive imbalance makes Vzz more positive, but uneven p orbitals, which aren't counted, often outweigh it.", "The isomer shift is against a source in Pt, from the density at the nucleus by a straight line that is fitted to the measured shifts of 12 sites. It misses those by nearly a fifth of their range, so the shift isn't given as a value."]}, "run_times": {"this_property": ["r²SCAN single point with electric field gradients (20 atoms, 648 k-points): 3.0 min on 4 vCPUs (Intel Xeon).", "r²SCAN single point with electric field gradients on a coarser k-mesh as a check (20 atoms, 288 k-points): 48 s on 4 vCPUs (Intel Xeon).", "r²SCAN single point (20 atoms, 288 k-points): 40 s on 16 vCPUs (Intel Xeon).", "Together these used 26 vCPU-minutes."]}}